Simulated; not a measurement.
{"formula": "MgV6O5F19", "space_group": "P1", "property": "refractive index and optical absorption", "method": {"name": "r²SCAN+U+rVV10 by independent particles, moved to HSE06's gap, without excitons, local fields, phonons or spin–orbit coupling", "program": "dft", "known_error": "We have no test on magnets, and in our tests on 54 other crystals with direct gaps over 1.2 eV, it missed the refractive index measured below the gap by 3% on average."}, "notes": ["The onsets share the error of HSE06's gap. In our tests on seven magnetic oxides of Ti or V, HSE06's gap was 0.9 to 2.2 eV wider than the measured one.", "The remaining notes are on the crystal's structure and ground state.", "In our tests on five chlorides and bromides, the gap in r²SCAN with a U was up to 1.5 eV too narrow. We have tested no fluoride, whose gap may be several eV too narrow.", "r²SCAN+U+rVV10 can choose the wrong magnetic order, or give one to a crystal that really has none.", "A U can give moments to a compound with one d electron that really has none, as it does the metal SrVO₃, and VO₂, whose ions really pair."], "caution": "Some of these results are doubtful; see the notes after them.", "structure": {"cell": {"a": 5.431, "b": 5.384, "c": 13.021, "alpha": 102.1, "beta": 89.82, "gamma": 91.32}, "sites": [["Mg", "1a", -0.0051, 0.002, -0.0199], ["V", "1a", 0.237, 0.6289, 0.8013], ["V", "1a", 0.2697, 0.3654, 0.1684], ["V", "1a", 0.2681, 0.9266, 0.4856], ["V", "1a", 0.6652, 0.1532, 0.8023], ["V", "1a", 0.7311, 0.8266, 0.1673], ["V", "1a", 0.7747, 0.4336, 0.4835], ["O", "1a", 0.4961, 0.5846, 0.1652], ["O", "1a", 0.4639, 0.9232, 0.8068], ["O", "1a", 0.4974, 0.4112, 0.8023], ["O", "1a", 0.4481, 0.7066, 0.4918], ["O", "1a", 1.0024, 0.2572, 0.479], ["F", "1a", 0.0085, 0.373, 0.8099], ["F", "1a", -0.0096, 0.0808, 0.1405], ["F", "1a", -0.0334, 0.756, 0.491], ["F", "1a", 0.2476, 0.0868, 0.6162], ["F", "1a", 0.2063, 0.369, 0.3007], ["F", "1a", 0.2356, 0.7286, 0.9468], ["F", "1a", 0.2427, 0.2627, 0.0188], ["F", "1a", 0.2068, 0.6085, 0.6691], ["F", "1a", 0.2441, 0.9063, 0.3507], ["F", "1a", 0.5215, 0.1917, 0.4769], ["F", "1a", 0.4892, 0.0772, 0.1631], ["F", "1a", 0.7243, 0.4537, 0.3532], ["F", "1a", 0.7603, 0.0687, 0.673], ["F", "1a", 0.7448, 0.77, 0.0227], ["F", "1a", 0.7451, 0.2232, 0.9443], ["F", "1a", 0.7265, 0.5433, 0.6173], ["F", "1a", 0.7734, 0.9387, 0.2988], ["F", "1a", 0.9905, 0.5905, 0.1628], ["F", "1a", 0.9634, 0.8777, 0.8255]], "relaxed_in": "r²SCAN+U+rVV10 (U = 1 eV on V)", "starting_structure": "a calculated one from the Materials Project"}, "values": {"refractive_index_at_long_wavelengths": 1.81, "electronic_permittivity": 3.29, "refractive_index_at_589_nm": 1.87, "refractive_index_at_589_nm_by_polarisation": {"at 20° from c": 1.81, "at 11° from a": 1.87, "at 5° from b": 1.93}, "birefringence_at_long_wavelengths": 0.089, "birefringence_at_589_nm": 0.123, "abbe_number": 17, "onset_of_direct_absorption_at_1_per_μm_eV": 2.76, "onset_above_band_gap_eV": 0.03, "onset_of_direct_absorption_at_10_per_μm_eV": 3.45, "direct_absorption_at_589_nm_per_μm": 0, "efficiency_of_an_ideal_solar_cell_0.5_μm_thick_by_direct_absorption_percent": 2.9}, "ground_state": {"method": "r²SCAN+U+rVV10", "program": "dft", "energy_above_hull_meV_per_atom": 48, "magnetic_order": "antiferromagnetic"}, "notes_on_the_results": {"notes": ["Every transition is moved up by 1.81 eV, which makes the least direct gap 2.76 eV, as in HSE06. The band gap in HSE06 is 2.73 eV, and without phonons nothing is absorbed between the two.", "The transition across r²SCAN+U+rVV10's least direct gap is forbidden or nearly so: its Kane energy 2|p|²/m is under 0.01 eV. The first transition at that point whose mean Kane energy is 1 eV or more lies 2.72 eV higher.", "Some polarisation reaches 1 per μm at 2.76 eV, but from 2.83 to 3.30 eV none does, and only at 5.27 eV do they all. The first polarisation lies at 45° from a and the last nearly perpendicular to the ab plane, 89° apart. In between, the strongest absorption falls back to 0.08 per μm, at 2.86 eV.", "Up to 10 eV, the mean ε₂, smoothed by 0.1 eV, has peaks of 0.48 at 3.5 eV, 1.6 at 4.3 eV, 2.1 at 5.5 eV and 5.2 at 6.9 eV.", "Sunlight (AM1.5G) offers 3.7 mA/cm² above the band gap of 2.73 eV, of which a film 500 nm thick on a mirror, with no reflection at its front, absorbs 1.3. With only the radiative loss of a perfect absorber with that gap, a film's efficiency would be 2.9%. That is as uncertain as the absorption near the edge.", "The shift exceeds the gap that it corrects, so the strength of the absorption near the edge is uncertain. Where that absorption is strong, the index is uncertain too, even at long wavelengths. In a magnet one shift for all transitions is crude, and those within an ion's own shell, which colour many such crystals, are missing. Local fields would lower the index and the absorption most for light polarised perpendicular to its layers. In our tests on four layered semiconductors, that index less the one within the layers was 0.2 to 0.6 too high, so a large birefringence may be half the real one, and a small one many times too small or of the wrong sign.", "A weaker band lies below the main absorption, and the onset at 1 per μm may be either's.", "The remaining notes are on the crystal's structure and ground state.", "The crystal's relaxation moved far from the starting structure.", "Another structure of this formula, one from the Materials Project in space group P1 too but with its atoms arranged differently, lies 9 meV per atom below the crystal."]}, "run_times": {"this_property": ["HSE06 single point with band energies (62 atoms, 8 k-points, bands at 5 k-points, spin-polarised): 7.6 min on 32 vCPUs (Intel Xeon).", "r²SCAN+U+rVV10 single point with independent-particle optics (62 atoms, 64 k-points, 478 bands, k·p interpolation between the k-points, spin-polarised): 16 min on 16 vCPUs (Intel Xeon).", "r²SCAN+U+rVV10 single point with independent-particle optics (62 atoms, 64 k-points, 1 k-point for the optics, 137 empty bands, spin-polarised): 16 min on 16 vCPUs (AMD EPYC).", "Together these used 12 vCPU-hours."]}}